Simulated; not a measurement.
{"formula": "HfMnRh2", "space_group": "P4/mmm", "property": "orbital make-up of the electronic states", "method": {"name": "r²SCAN, with Löwdin's projections of the states", "program": "our DFT code", "known_error": "In our tests on 61 crystals, our DFT code and VASP agreed within 0.05 eV on a centre and 1 point on a share nine times in ten, but another choice of orbitals often changes a share by 10 to 60% of itself, and typically moves a centre by 0.1 eV, or by 0.3 for an early metal's d and 0.7 for a metal's p."}, "notes": ["Our DFT code projects the states on free atoms' orbitals, made orthogonal by Löwdin's method, and our own script averages over energy, so counts and shares are approximate.", "A shell's centre is the mean energy of the middle 80% of its filled states, over all its element's atoms, and its marks are the means around their 10% and 90% points. Its count includes its share of the bonds, so a formally empty shell has one too.", "Energies are from the Fermi level, and states are counted down to −12 eV, or −17 for Hf 5d. A shell may have gaps between its marks, so its centre is a mean and needn't be a level. Weight in a distant band can pull a mark far out, and the centre too.", "Densities of states are of both spins, and are converged to about 5%, except beside narrow peaks and in dips. Those at the Fermi level are averaged over about 0.1 eV, so beside a steep edge they take in its tail.", "The rest of the states lies in shells that aren't named, such as most elements' outer s, or in no orbital, as between the atoms. Most metals' empty p shells aren't projected on, so their neighbours' counts and shares take in part of that weight.", "These states are calculated without spin–orbit coupling, which would split Hf 5d.", "The remaining notes are on the crystal's structure and ground state.", "r²SCAN can give a metal moments that are too large, or that the real one lacks, and can choose the wrong order."], "values": {"filled_shells": {"Hf 5d": {"electrons_per_atom": 2.9, "centre_eV": -3.4, "lower_mark_eV": -5.1, "upper_mark_eV": -1.0}, "Mn 3d": {"electrons_per_atom": 5.4, "centre_eV": -3.21, "lower_mark_eV": -4.8, "upper_mark_eV": -1.5}, "Rh 4d": {"electrons_per_atom": 8.4, "centre_eV": -3.05, "lower_mark_eV": -4.8, "upper_mark_eV": -1.4}}, "states_at_the_fermi_level_per_eV_per_atom": 0.25, "mean_states_per_eV_per_atom_in_ranges_from_the_fermi_level": {"−1.5 to 0 eV": 0.55, "−0.3 to 0 eV": 0.22, "0 to 0.3 eV": 0.25, "0 to 1.5 eV": 0.65}, "shares_at_the_fermi_level_percent": {"Rh 4d": 37, "Hf 5d": 17, "Mn 3d": 16, "the rest": 30}, "states_at_the_fermi_level_per_eV_per_atom_of_its_element": {"Hf 5d": 0.17, "Mn 3d": 0.16, "Rh 4d": 0.19}}, "structure": {"cell": {"a": 4.306, "c": 3.359}, "sites": [["Hf", "1a", 0, 0, 0], ["Mn", "1c", 0.5, 0.5, 0], ["Rh", "2e", 0, 0.5, 0.5]], "relaxed_in": "r²SCAN", "starting_structure": "a calculated one from the Open Quantum Materials Database"}, "ground_state": {"method": "r²SCAN", "program": "our DFT code", "energy_above_hull_meV_per_atom": 0, "magnetic_order": "ferromagnetic"}, "notes_on_the_results": {"notes": ["Within 1.5 eV of the Fermi level the density of states, per eV and atom and averaged over about 0.1 eV, is highest (1.36) at the upper end of that range. Within 1.5 eV of the Fermi level it is lowest (0.21) at −0.20 eV."]}, "run_times": {"this_property": ["Our DFT code, r²SCAN single point with density of states (4 atoms, 704 k-points, 4,500-point k-mesh for the density of states, spin-polarised): 58 s on 4 vCPUs (AMD EPYC)."]}}